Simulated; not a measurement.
{"formula": "In(NH3)(NH2)F2", "space_group": "P2_1/c", "property": "refractive index and optical absorption", "method": {"name": "r²SCAN+rVV10 by independent particles, moved to HSE06's gap, without excitons, local fields, phonons or spin–orbit coupling", "program": "dft", "known_error": "In our tests on 54 crystals with direct gaps over 1.2 eV, it missed the refractive index measured below the gap by 3% on average, while Abbe numbers were about a quarter too high, and absorption near the edge was often only half the measured."}, "notes": ["Local fields would lower the index and the absorption most for light polarised perpendicular to its layers. In our tests on four layered semiconductors, that index less the one within the layers was 0.2 to 0.6 too high, so a large birefringence may be half the real one, and a small one many times too small or of the wrong sign.", "The onsets rest on HSE06's gap, which is too narrow in such halides, and leave out excitons, which lower a real edge and so take back part of that error. In our tests on five, that gap lay from 1.5 eV under the measured edge of absorption to 0.3 above it.", "The remaining notes are on the crystal's structure and ground state.", "The gap in r²SCAN+rVV10 is typically 20 to 30% too narrow, by our tests."], "values": {"refractive_index_at_long_wavelengths": 1.6, "electronic_permittivity": 2.55, "refractive_index_at_589_nm": 1.61, "refractive_index_at_589_nm_by_polarisation": {"along c": 1.6, "perpendicular to the bc plane": 1.61, "along b": 1.63}, "birefringence_at_long_wavelengths": 0.028, "birefringence_at_589_nm": 0.03, "abbe_number": 59, "onset_of_direct_absorption_at_1_per_μm_eV": 5.81, "onset_above_band_gap_eV": 0.49, "onset_of_direct_absorption_at_10_per_μm_eV": 6.83, "direct_absorption_at_589_nm_per_μm": 0, "efficiency_of_an_ideal_solar_cell_0.5_μm_thick_by_direct_absorption_percent": 0.0}, "structure": {"cell": {"a": 7.685, "b": 5.384, "c": 10.854, "beta": 128.69}, "sites": [["In", "4e", 0.2159, 0.0711, 0.3556], ["N", "4e", 0.0192, 0.1413, 0.858], ["N", "4e", 0.3587, 0.1737, 0.7765], ["H", "4e", 0.0604, 0.7175, 0.6029], ["H", "4e", 0.1219, 0.0071, 0.9385], ["H", "4e", 0.2662, 0.1343, 0.6594], ["H", "4e", 0.3954, 0.006, 0.8325], ["H", "4e", 0.4917, 0.754, 0.1843], ["F", "4e", 0.1848, 0.6546, 0.0005], ["F", "4e", 0.4753, 0.6916, 0.9145]], "relaxed_in": "r²SCAN+rVV10", "starting_structure": "a calculated one from the Materials Project"}, "ground_state": {"method": "r²SCAN+rVV10", "program": "dft", "energy_above_hull_meV_per_atom": 0, "magnetic_order": "none"}, "notes_on_the_results": {"notes": ["Every transition is moved up by 1.12 eV, which makes the least direct gap 5.32 eV, as in HSE06. That is also its band gap.", "The transition across r²SCAN+rVV10's least direct gap, at Γ, is forbidden or nearly so: its Kane energy 2|p|²/m is under 0.01 eV. The first transition at that point whose mean Kane energy is 1 eV or more lies 0.47 eV higher.", "Direct absorption that is under 1 per μm, but can still matter in a thick piece, begins at the least direct gap of 5.32 eV.", "Some polarisation reaches 1 per μm at 5.77 eV, and at 6.53 eV all of them do, a spread of 0.76 eV. The first polarisation lies at 20° from a and the last at 11° from c, 82° apart.", "Up to 12 eV, the mean ε₂, smoothed by 0.1 eV, has peaks of 1.6 at 8.6 eV and 2.4 at 10.9 eV."]}, "run_times": {"this_property": ["HSE06 single point with band energies (40 atoms, 18 k-points, bands at 6 k-points): 26 s on 16 vCPUs (AMD EPYC).", "r²SCAN+rVV10 single point with independent-particle optics, 2 runs (40 atoms, 48 k-points): 20 s (1 k-point for the optics, 59 empty bands) and 2.7 min (90 empty bands, k·p interpolation between the k-points) on 16 vCPUs (AMD EPYC).", "Together these used 55 vCPU-minutes."]}}